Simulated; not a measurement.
{"formula": "GeSbTe3", "space_group": "R-3", "property": "surface energy and band edges", "of": {"face": "(1 0 -1 4)", "termination": "Te, with Ge at 1.03 Å beneath it as cut"}, "method": {"name": "r²SCAN+rVV10 on a slab, with HSE06 for the band edges that are marked so", "program": "dft", "known_error": "In our tests on ten faces, ionisation energies were on average 0.4 eV off in HSE06 and 0.8 in r²SCAN, and up to 1.1 and 1.7 too low (MgO), and seven faces' affinities 0.3 and 0.4 eV off on average, and up to 0.9 and 1.2; the surface energy is untested."}, "notes": ["The band edges given are the crystal's own.", "Broken Ge–Ge bonds may be left dangling, and a face that rebonds can have a far lower energy and other band edges.", "The surface stress is rough: in our test on one face of a metal, it went from 0.8 to 1.9 N/m with the mesh and the thickness.", "Layers, chains or molecules can stay where the learned potential left them, with forces under the limit, so the outer atoms' moves are unsure.", "The cut isn't flat, but goes round some atoms.", "The cut breaks 2.5 Ge–Te (2.60 Å), 2.5 Sb–Te (3.10 Å) and 1.2 Ge–Ge (2.40 Å) bonds per nm², for the two new faces together.", "The slab is bare and stoichiometric. A learned potential (PET-OMat) chose its cut and starting positions, from which r²SCAN+rVV10 relaxed it, with its middle held. A reconstruction may have been missed.", "The remaining notes are on the crystal's structure and ground state.", "The ground state's two gaps alone don't show whether spin–orbit coupling has inverted the bands.", "Without spin–orbit coupling, a narrow gap in r²SCAN+rVV10 of a compound of Sb, Te, Hg or Tl can be too wide as well as too narrow.", "With spin–orbit coupling a gap in r²SCAN+rVV10 is usually too narrow, unless the bands are inverted, so it needn't be nearer the real one than the gap without."], "caution": "Some of these results are doubtful; see the notes after them.", "values": {"surface_energy_J_per_m2": 0.39, "ionisation_energy_eV": 5.02, "electron_affinity_eV": 4.67, "ionisation_energy_hse06_eV": 5.11, "electron_affinity_hse06_eV": 4.57, "work_function_eV": 5.16, "gap_at_face_eV": 0.0, "tensile_surface_stress_averaged_over_directions_N_per_m": 0.5, "outer_atoms_move_out_from_slab_middle_A": {"Te": -0.26}}, "structure": {"cell": {"a": 7.268, "c": 21.449}, "sites": [["Ge", "6c", 0, 0, 0.056], ["Sb", "6c", 0, 0, 0.3337], ["Te", "18f", 0.0023, 0.342, 0.9079]], "relaxed_in": "r²SCAN+rVV10", "starting_structure": "a guess, made by putting other elements into another crystal's structure, and relaxing or resizing it with learned potentials", "slab": {"atoms": 50, "thickness_A": 20.4, "surface_cell": {"a": 7.27, "b": 11.03, "gamma": 90.0}}}, "ground_state": {"method": "r²SCAN+rVV10", "program": "dft", "energy_above_hull_meV_per_atom": 0, "magnetic_order": "none"}, "notes_on_the_results": {"notes": ["The face has states of its own at the Fermi level. Moments or a larger reconstruction could open a gap and lower the energy.", "In the slab's middle the Fermi level lies 0.1 eV under the crystal's gap. In a thick crystal, charge would pass between the face and the inside and bend the bands, so the ionisation energy and the affinity may be too low by about as much.", "HSE06 was run on a mesh that is coarse for a slab with no gap, so its band edges are less sure.", "The values leave out spin–orbit coupling, which takes the crystal's gap from 0.35 to 0.20 eV, and can move both band edges. If it inverts the bands, the real face may have states that cross the gap.", "Another cut of this face gives 0.33 J/m².", "The remaining notes are on the crystal's structure and ground state.", "An estimate puts this formula's other structure higher. It rests on a stored DFT result in the DFT code's r²SCAN+D4, shifted by a fit to the scale of the DFT code's r²SCAN+rVV10. Only the shift depends on a structure that a learned potential relaxed."]}, "run_times": {"this_property": ["The learned potential PET-OMat, first guess at the structure, which DFT may not use (10 atoms): 11 s on 4 vCPUs (AMD EPYC).", "The learned potential PET-OMat, screening and relaxations of candidate slabs, 3 runs (at most 128 atoms): from 54 s (1 face) to 4.4 min (14 faces) on 16 vCPUs, summing to 6.3 min.", "r²SCAN+rVV10 relaxation in a fixed cell, 9 runs (cell with vacuum): from 14 s (30 atoms, 16 k-points, 2 steps) to 2.0 min (60 atoms, 8 k-points, 6 steps) on 16 vCPUs (AMD EPYC), summing to 9.5 min.", "r²SCAN+rVV10 single point, 4 runs: from 13 s (10 atoms, 80 k-points) to 18 s (10 atoms, 108 k-points) on 4 vCPUs (AMD EPYC), summing to 59 s.", "r²SCAN+rVV10 single point, 12 runs: from 11 s (10 atoms, 104 k-points) to 89 s (50 atoms, 40 k-points, cell with vacuum) on 16 vCPUs (AMD EPYC), summing to 6.9 min.", "r²SCAN+rVV10 single point with band energies, 3 runs (cell with vacuum): from 16 s (30 atoms, 16 k-points, bands at 8 k-points) to 1.9 min (60 atoms, 8 k-points, bands at 17 k-points) on 16 vCPUs (AMD EPYC), summing to 3.4 min.", "r²SCAN+rVV10 single point with band energies (10 atoms, 4×4×4 k-mesh, bands at 1 k-point): 6 s on 4 vCPUs (AMD EPYC).", "HSE06 single point with band energies (10 atoms, 4×4×4 k-mesh, bands at 1 k-point): 38 s on 16 vCPUs (AMD EPYC).", "HSE06 single point, 3 runs (cell with vacuum): from 5.1 min (20 atoms, 9 k-points) to 2.0 h (30 atoms, 6 k-points) on 16 vCPUs (AMD EPYC), summing to 3.6 h.", "HSE06 single point (40 atoms, 3 k-points, cell with vacuum): 39 min on 32 vCPUs (AMD EPYC).", "Together these used 86 vCPU-hours.", "These runs were for 4 cuts of its faces together."]}}